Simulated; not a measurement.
{"formula": "C4H4ClN3", "space_group": "Cmce", "property": "effective masses", "method": {"name": "r²SCAN+rVV10 without spin–orbit coupling or phonons, as the bare bands' conductivity masses, averaged over each edge's carriers at 300 K", "program": "The DFT code and BoltzTraP2 26.3.1", "known_error": "We have no test on crystals of molecules, whose masses depend strongly on the functional, and whose real carriers often hop as small polarons."}, "notes": ["A carrier's mass is the harmonic mean over directions.", "The distance to the next band is the least at one k-point, among the states within 0.1 eV of the edge.", "Coordinates of k are in the reciprocal axes of the conventional cell.", "The remaining notes are on the crystal's structure and ground state.", "In a crystal of molecules, the gap in r²SCAN+rVV10 was typically 35 to 45% narrower than by G₀W₀ in our tests."], "values": {"electron_mass_mₑ": 1.9, "electron_masses_by_direction_mₑ": {"along b": 1.5, "along a": 1.6, "along c": 4.3}, "electron_density_of_states_mass_mₑ": 1.9, "effective_density_of_conduction_states_at_300_K_per_cm3": 6.8e+19, "conduction_bottom_at": "zone-boundary point k = (0, 1, 0)", "distance_to_the_next_conduction_band_eV": 0.0, "hole_mass_mₑ": 2.9, "hole_masses_by_direction_mₑ": {"along b": 1.9, "along c": 2.1, "along a": 50}, "hole_density_of_states_mass_mₑ": 5.6, "effective_density_of_valence_states_at_300_K_per_cm3": 3.3e+20, "valence_top_at": "near k = (0.68, 0, 0)", "distance_to_the_next_valence_band_eV": 0.0}, "structure": {"cell": {"a": 7.454, "b": 8.024, "c": 16.617}, "sites": [["C", "8f", 0, 0.0835, 0.1602], ["C", "8f", 0, 0.1737, 0.9421], ["C", "16g", 0.1593, 0.015, 0.1323], ["H", "16g", 0.1172, 0.1631, 0.5194], ["H", "16g", 0.2119, 0.0652, 0.3489], ["N", "8f", 0, 0.1938, 0.4911], ["N", "16g", 0.1607, 0.1125, 0.9184], ["Cl", "8f", 0, 0.252, 0.225]], "relaxed_in": "r²SCAN+rVV10", "starting_structure": "a measured one from the Crystallography Open Database"}, "ground_state": {"method": "r²SCAN+rVV10", "program": "dft", "energy_above_hull_meV_per_atom": 263, "magnetic_order": "none"}, "notes_on_the_results": {"notes": ["The valence band comes within 0.02 eV of its top at the zone-boundary point k = (0, 1, 0) too.", "The remaining notes are on the crystal's structure and ground state.", "Its volume ends 7% smaller than in the measured structure from which it began. The calculation leaves out thermal and zero-point expansion.", "Another structure of this formula, a measured one (COD 2233704) in space group P2_1/c, made of separate C₄H₄N₃Cl molecules whose atoms are bonded differently, lies 16 meV per atom below the crystal."]}, "run_times": {"this_property": ["r²SCAN+rVV10 single point with band energies, 7 runs (48 atoms, 18 k-points): from 8 s (bands at 1 k-point) to 79 s (bands at 320 k-points) on 16 vCPUs (Intel Xeon), summing to 4.6 min.", "BoltzTraP2, band interpolation and Boltzmann transport (48 atoms, 8 bands, 419 irreducible k-points): 14 s on 4 vCPUs (AMD EPYC).", "Together these used 75 vCPU-minutes."]}}